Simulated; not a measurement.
{"formula": "LaCoC2", "space_group": "Cc", "property": "surface energy and work function", "of": {"face": "(0 1 0)", "termination": "C, with LaCoC at 0.56 Å beneath it as cut"}, "method": {"name": "r²SCAN on a slab", "program": "dft", "known_error": "In our r²SCAN tests, work functions were 0.2 eV too low on average and up to 0.7 (37 faces of 16 crystals), and five elements' mean surface energies within 21% of measurement; compounds' are untested."}, "notes": ["The slab has no spin, so any moment that Co would take up at the face is left out.", "The surface stress is rough: in our test on one face of a metal, it went from 0.8 to 1.9 N/m with the mesh and the thickness.", "The cut breaks 20.2 La–C (2.74 to 2.80 Å), 15.2 La–Co (3.04 to 3.08 Å) and 5.1 Co–C (2.02 Å) bonds per nm², for the two new faces together.", "The slab is bare and stoichiometric. A learned potential (PET-OMat) chose its cut and starting positions, from which r²SCAN relaxed it. A reconstruction may have been missed, and no other thickness was tried."], "caution": "The crystal's structure or ground state is in some doubt; see the notes after the results.", "structure": {"cell": {"a": 5.464, "b": 5.465, "c": 7.403, "beta": 102.31}, "sites": [["La", "4a", 0, 0.075, 0], ["Co", "4a", 0.0582, 0.4271, 0.6934], ["C", "4a", 0.332, 0.1773, 0.7717], ["C", "4a", 0.4836, 0.0765, 0.9238]], "relaxed_in": "r²SCAN", "starting_structure": "a calculated one from the Materials Project", "slab": {"atoms": 32, "thickness_A": 10.9, "surface_cell": {"a": 5.46, "b": 7.4, "gamma": 102.3}}}, "values": {"surface_energy_J_per_m2": 1.35, "work_function_eV": 2.84, "tensile_surface_stress_averaged_over_directions_N_per_m": -0.1, "outer_atoms_move_out_from_slab_middle_A": {"C": -0.45}}, "ground_state": {"method": "r²SCAN", "program": "dft", "energy_above_hull_meV_per_atom": 0, "magnetic_order": "none"}, "notes_on_the_results": {"notes": ["The slab has a gap of 0.11 eV, at whose middle the Fermi level is taken.", "The remaining notes are on the crystal's structure and ground state.", "The ground state's bands, in r²SCAN, touch or overlap only slightly, and that functional can close a real gap."]}, "run_times": {"this_property": ["The learned potential PET-OMat, first guess at the structure, which DFT may not use (8 atoms): 7 s on 4 vCPUs (AMD EPYC).", "The learned potential PET-OMat, screening and relaxations of candidate slabs, 4 runs (at most 112 atoms): from 47 s (1 face) to 3.6 min (13 faces) on 16 vCPUs, summing to 6.4 min.", "r²SCAN relaxation in a fixed cell, 5 runs (cell with vacuum): from 80 s (16 atoms, 100 k-points, 9 steps) to 3.7 min (48 atoms, 25 k-points, 6 steps) on 16 vCPUs (AMD EPYC), summing to 11 min.", "r²SCAN single point, 10 runs: from 26 s (8 atoms, 1,764 k-points) to 2.9 min (48 atoms, 56 k-points, cell with vacuum) on 16 vCPUs (AMD EPYC), summing to 13 min.", "r²SCAN single point with band energies (32 atoms, 80 k-points, bands at 29 k-points, cell with vacuum): 2.2 min on 16 vCPUs (AMD EPYC).", "Together these used 8.8 vCPU-hours.", "These runs were for 5 cuts of its faces together."]}}